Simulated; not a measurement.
{"formula": "SrNbO3", "space_group": "I4/mcm", "property": "band gap", "method": {"name": "HSE06, without phonons or spin–orbit coupling", "program": "dft", "known_error": "In our tests HSE06 closed several narrow gaps, of up to 0.3 eV, and an optical one of 0.75 eV. A zero can also be false where the real crystal has a lower symmetry."}, "notes": ["The calculation keeps the crystal's symmetry, so it could miss a gap that needs orbitals or charges to order, or atoms to pair.", "The remaining notes are on the crystal's structure and ground state.", "A measured crystal that otherwise matches it is reported with a distortion to a lower symmetry, which the calculated one lacks."], "structure": {"cell": {"a": 5.684, "c": 8.108}, "sites": [["Sr", "4b", 0, 0.5, 0.25], ["Nb", "4c", 0, 0, 0], ["O", "4a", 0, 0, 0.25], ["O", "8h", 0.2201, 0.7201, 0]], "relaxed_in": "r²SCAN", "starting_structure": "a calculated one from the Alexandria database"}, "values": {"band_gap_eV": 0.0}, "ground_state": {"method": "r²SCAN", "program": "dft", "energy_above_hull_meV_per_atom": 1, "band_gap_eV": 0.0, "magnetic_order": "none"}, "run_times": {"this_property": ["HSE06 single point with band energies (10 atoms, 5×5×5 k-mesh, bands at 5 k-points): 54 s on 16 vCPUs (AMD EPYC).", "HSE06 single point (10 atoms, 5×5×5 k-mesh): 20 s on 16 vCPUs (AMD EPYC).", "Together these used 20 vCPU-minutes."]}}